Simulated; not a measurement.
{"material": "amorphous SiO₂/largely crystalline HfO₂ with an oxide layer of 75% Pr and 25% Sr", "family": "dipole layers between amorphous silica and largely crystalline hafnia", "design": {"dopant": "Sr", "codopant": "Pr", "share": 75}, "added_cations_1e14_per_cm2": {"Pr": 5.44, "Sr": 1.81}, "method": "Learned potentials made this structure. NEP89 quenched the two films, and PET-MAD relaxed them, and then, with every mass set to 25 u, melted the middle of the stack at 5000 K, held it at 3200 K for 4.5 ps, cooled it to 1400 K in 9 ps and then to 100 K, and relaxed it. r²SCAN in our DFT code at 500 eV (PAW, Γ point, dipole correction) then relaxed it for up to 12 steps, towards 0.12 eV/Å. Atoms tagged 0 stayed where the potentials put them, and those tagged 2 moved as one body. The undoped stacks' and crystalline oxides' values were calculated beforehand in our DFT code, with the same PAW files. A threshold shift is the vacuum step of a blank, which is the same stack with a layer of HfO₂, less this stack's. The learned potential is poor for open 4f shells, so it melted La in place of Pr, and only the DFT relaxation tells the two apart. There Pr is trivalent, with its 4f electrons held in the core, so their levels are left out of the gap.", "check_against_measurements": "This method missed its check: for six elements, differences between mean shifts were 0.32 V off, where 0.25 was allowed and predicting no change gives 0.44. That supports a large change's direction, and not its size. The other quantities are unchecked. No measured shift was compared for Pr. Measured with Sr alone, in other stacks: the most negative of five caps of unknown dose (Kirsch et al., Applied Physics Letters, 2008), whose shifts were 0.25 to 0.6 V in size (Sivasubramani et al., VLSI Symposium 2007).", "limits": "There is no silicon channel, gate metal or fixed charge, and the layer was put at the interface by hand. The potentials have no explicit long-range electrostatics. PET-MAD's energies favour large dipoles more than r²SCAN's do, so it probably exaggerates differences between layers. The slab's free faces can set its gap. The melt's height is fixed by an assumed volume for each oxide, which the added thickness mostly repeats.", "note": "This is one small glass. Its step scatters from glass to glass by 0.6 to 1.2 V, depending on the layer, so only the mean of many is a prediction. A state's shares are as our DFT code divides it among the atoms, and another division would give other shares.", "caution": "Some of these results are doubtful; see the notes after them.", "zero_of_the_shifts": "The blank only adds HfO₂ to HfO₂, which should shift nothing, yet its vacuum step lies 0.26 ± 0.05 V from that of the stack with no layer, for an unknown cause. So the zero of these shifts is unsure by about that much, and those from the blank were mostly more negative than the measured ones.", "threshold_shift_of_all_cells_V": {"mean": -0.801, "standard_error": 0.067, "cells": 128, "mean_from_the_stack_with_no_layer": -0.536}, "r2SCAN": {"vacuum_step_hafnia_less_silica_eV": -1.22, "slab_gap_eV": 3.937, "highest_filled_state_shares": {"O": 0.95, "Si": 0.02, "Hf": 0.0, "Sr": 0.0, "Pr": 0.03}, "lowest_empty_state_shares": {"O": 0.4, "Si": 0.0, "Hf": 0.59, "Sr": 0.0, "Pr": 0.01}, "threshold_shift_V": -0.403, "largest_force_left_eV_per_angstrom": 0.063, "dopants": {"Pr": {"effective_coordination_number": 5.08, "oxygen_bond_angstrom": 2.395, "share_of_its_oxygens_on_Si": 0.61, "share_of_its_oxygens_on_Hf": 0.43}, "Sr": {"effective_coordination_number": 5.68, "oxygen_bond_angstrom": 2.536, "share_of_its_oxygens_on_Si": 0.3, "share_of_its_oxygens_on_Hf": 0.8}}, "Si_O_Si_bridges": 41, "oxygens_on_one_Si": 14, "O_O_bonds": 0}, "structure_from_the_learned_potentials": {"cell_angstrom": [10.5, 10.5, 29.0], "elements": "O Si O Si O O O Si Si Si Si O O O O O O O Si O O O O O O O O Si Si O O O Si Si Si Si O O O O O Si O Si Si O O Si O O O Si Si Si O O Si O O O O O O O O O O Si Si O O Si O O O O Hf O Hf O Hf O O O O O O O Hf O O O O Hf O Hf Hf Hf Hf Hf O O O O O O O O Hf Hf O O O O O O O O Hf Hf O O Hf O Hf O O Hf O Hf O Hf O O Hf O Hf O Hf Hf O Hf O O O Sr Sr Pr O O O O O O Pr Pr O Pr O Pr Pr O O", "tags": "1110001101110111100011001101110100101100111100011110000000010000010000011221121111111212211212212211222212111121112221121222222221121121221211221111111111111111111", "positions_angstrom": [[6.705, 6.16, 13.048], [1.94, 3.179, 10.939], [7.929, 1.643, 12.786], [8.991, 2.382, 6.206], [5.299, 9.043, 7.105], [9.316, 6.219, 5.12], [0.314, 3.226, 11.101], [8.188, 0.621, 11.531], [4.609, 7.704, 7.688], [4.781, 4.321, 16.783], [6.999, 2.101, 14.055], [1.761, 9.863, 9.806], [9.418, 9.768, 7.468], [9.475, 10.262, 11.942], [7.02, 5.45, 9.627], [5.274, 0.822, 18.153], [4.017, 5.477, 9.45], [3.86, 3.095, 7.993], [1.38, 1.75, 6.565], [6.755, 5.609, 5.112], [8.283, 3.817, 11.15], [4.634, 7.883, 9.296], [10.026, 8.776, 5.119], [5.055, 3.831, 5.854], [5.637, 3.844, 11.474], [8.522, 1.199, 10.017], [8.08, 2.36, 7.56], [3.754, 6.874, 10.265], [9.772, 4.496, 10.98], [2.192, 7.323, 10.27], [10.437, 7.407, 7.318], [6.796, 10.317, 11.35], [5.292, 5.45, 5.786], [2.692, 6.386, 6.137], [2.476, 0.655, 9.214], [8.342, 5.941, 8.746], [4.44, 6.901, 11.696], [9.634, 5.353, 9.555], [0.071, 2.704, 6.478], [8.96, 0.892, 5.502], [1.995, 4.032, 9.554], [9.988, 9.089, 12.975], [10.019, 5.475, 12.197], [1.176, 8.555, 10.565], [9.948, 10.167, 5.969], [8.339, 5.241, 7.305], [8.464, 3.611, 5.287], [7.481, 1.595, 8.841], [0.853, 8.61, 12.158], [10.101, 9.561, 14.507], [6.489, 2.712, 9.481], [4.161, 2.634, 6.471], [5.199, 0.071, 7.62], [8.218, 5.172, 5.686], [0.951, 0.298, 5.967], [2.693, 2.35, 5.8], [10.4, 7.28, 5.687], [2.547, 5.174, 7.23], [3.906, 0.121, 8.598], [10.26, 8.41, 9.77], [8.208, 7.57, 8.587], [5.4, 6.366, 7.153], [3.919, 6.022, 5.103], [6.625, 0.3, 8.328], [1.715, 1.569, 8.128], [2.591, 1.674, 10.483], [4.995, 1.237, 6.494], [9.597, 8.398, 8.317], [3.162, 4.442, 8.558], [3.12, 7.67, 7.031], [1.366, 6.71, 5.285], [6.83, 4.014, 10.456], [2.896, 6.266, 20.091], [1.772, 9.793, 23.893], [1.773, 6.295, 23.897], [7.028, 3.68, 14.274], [9.512, 4.526, 19.789], [1.77, 2.792, 23.893], [3.995, 8.805, 13.841], [0.484, 5.999, 15.501], [9.528, 1.173, 19.604], [10.443, 7.707, 17.868], [5.252, 2.848, 20.262], [5.504, 6.273, 19.68], [6.252, 8.643, 17.177], [4.177, 4.545, 21.884], [8.37, 2.937, 19.107], [9.426, 4.55, 21.882], [2.922, 8.043, 23.469], [5.334, 9.66, 20.213], [10.288, 9.808, 20.091], [9.43, 8.042, 21.884], [3.228, 9.769, 15.334], [2.919, 1.043, 23.466], [6.698, 1.045, 22.08], [9.771, 5.92, 16.971], [0.336, 9.793, 22.364], [5.587, 6.294, 22.368], [3.968, 1.185, 19.659], [9.605, 7.957, 19.657], [9.423, 1.049, 21.881], [1.452, 4.545, 22.079], [9.463, 9.797, 23.832], [9.461, 2.797, 23.833], [10.471, 6.278, 20.335], [9.465, 6.294, 23.839], [2.763, 2.934, 20.028], [8.139, 0.569, 18.215], [3.633, 8.124, 19.768], [4.076, 4.687, 19.856], [6.702, 4.546, 22.078], [3.856, 9.873, 12.197], [5.944, 3.28, 17.181], [5.361, 5.829, 16.839], [4.173, 1.044, 21.883], [7.024, 6.294, 23.896], [4.214, 9.796, 23.841], [7.694, 8.28, 19.286], [1.566, 2.912, 18.494], [8.168, 1.045, 23.465], [0.388, 4.601, 18.24], [4.214, 6.292, 23.837], [8.173, 8.044, 23.468], [1.457, 8.044, 22.077], [2.919, 4.542, 23.467], [7.02, 2.796, 23.894], [6.704, 8.043, 22.079], [5.583, 2.796, 22.367], [7.023, 9.793, 23.894], [6.549, 9.919, 18.634], [8.728, 8.024, 13.066], [5.585, 9.793, 22.368], [8.378, 5.822, 18.739], [2.775, 9.943, 19.746], [0.334, 2.795, 22.364], [5.979, 8.86, 13.936], [8.171, 4.545, 23.467], [1.448, 1.044, 22.077], [7.792, 2.606, 17.124], [0.336, 6.296, 22.368], [0.181, 2.817, 20.238], [6.732, 6.813, 17.971], [4.179, 8.05, 21.886], [4.21, 2.794, 23.836], [2.833, 1.537, 17.832], [4.34, 1.318, 15.91], [1.632, 9.856, 17.375], [7.855, 9.078, 15.202], [0.226, 1.434, 18.079], [8.843, 4.071, 16.443], [7.48, 1.333, 15.474], [3.527, 6.901, 14.327], [3.5, 4.345, 17.874], [2.898, 3.534, 12.153], [4.799, 1.283, 11.62], [4.701, 4.939, 13.274], [8.084, 6.856, 16.268], [2.642, 6.45, 16.281], [3.266, 7.988, 17.858], [8.604, 5.41, 13.927], [6.666, 7.92, 11.715], [5.469, 1.634, 13.775], [4.021, 3.99, 15.422]]}, "structure_after_r2SCAN": {"cell_angstrom": [10.5, 10.5, 29.0], "elements": "O Si O Si O O O Si Si Si Si O O O O O O O Si O O O O O O O O Si Si O O O Si Si Si Si O O O O O Si O Si Si O O Si O O O Si Si Si O O Si O O O O O O O O O O Si Si O O Si O O O O Hf O Hf O Hf O O O O O O O Hf O O O O Hf O Hf Hf Hf Hf Hf O O O O O O O O Hf Hf O O O O O O O O Hf Hf O O Hf O Hf O O Hf O Hf O Hf O O Hf O Hf O Hf Hf O Hf O O O Sr Sr Pr O O O O O O Pr Pr O Pr O Pr Pr O O", "tags": "1110001101110111100011001101110100101100111100011110000000010000010000011221121111111212211212212211222212111121112221121222222221121121221211221111111111111111111", "positions_angstrom": [[6.627, 6.437, 13.086], [1.953, 3.204, 10.946], [8.065, 1.801, 12.837], [8.991, 2.382, 6.206], [5.299, 9.043, 7.105], [9.316, 6.219, 5.12], [0.339, 3.285, 11.151], [8.262, 0.822, 11.528], [4.609, 7.704, 7.688], [4.828, 4.728, 16.743], [7.069, 2.357, 14.014], [1.779, 9.877, 9.827], [9.418, 9.768, 7.468], [9.537, 10.423, 11.887], [6.999, 5.421, 9.554], [5.399, 1.26, 18.084], [4.009, 5.489, 9.43], [3.86, 3.095, 7.993], [1.38, 1.75, 6.565], [6.755, 5.609, 5.112], [8.296, 3.798, 11.066], [4.607, 7.907, 9.291], [10.026, 8.776, 5.119], [5.055, 3.831, 5.854], [5.678, 3.911, 11.484], [8.585, 1.291, 9.973], [8.08, 2.36, 7.56], [3.719, 6.884, 10.232], [9.759, 4.531, 10.999], [2.156, 7.324, 10.255], [10.437, 7.407, 7.318], [6.818, 10.613, 11.366], [5.292, 5.45, 5.786], [2.692, 6.386, 6.137], [2.482, 0.663, 9.218], [8.342, 5.941, 8.746], [4.395, 6.903, 11.652], [9.639, 5.39, 9.57], [0.071, 2.704, 6.478], [8.96, 0.892, 5.502], [1.993, 4.026, 9.546], [9.992, 9.255, 12.944], [9.954, 5.516, 12.216], [1.163, 8.574, 10.561], [9.948, 10.167, 5.969], [8.339, 5.241, 7.305], [8.464, 3.611, 5.287], [7.476, 1.602, 8.839], [0.826, 8.669, 12.148], [10.18, 9.773, 14.452], [6.444, 2.68, 9.507], [4.161, 2.634, 6.471], [5.199, 0.071, 7.62], [8.218, 5.172, 5.686], [0.951, 0.298, 5.967], [2.693, 2.35, 5.8], [10.4, 7.28, 5.687], [2.547, 5.174, 7.23], [3.906, 0.121, 8.598], [10.258, 8.442, 9.763], [8.208, 7.57, 8.587], [5.4, 6.366, 7.153], [3.919, 6.022, 5.103], [6.625, 0.3, 8.328], [1.715, 1.569, 8.128], [2.603, 1.687, 10.488], [4.995, 1.237, 6.494], [9.597, 8.398, 8.317], [3.162, 4.442, 8.558], [3.12, 7.67, 7.031], [1.366, 6.71, 5.285], [6.835, 4.032, 10.419], [2.913, 6.588, 20.098], [1.86, 10.258, 23.841], [1.861, 6.76, 23.845], [7.081, 3.939, 14.197], [9.591, 4.968, 19.73], [1.858, 3.257, 23.842], [4.028, 9.157, 13.991], [0.445, 6.369, 15.424], [9.63, 1.62, 19.546], [10.451, 8.13, 17.806], [5.383, 3.35, 20.201], [5.464, 6.836, 19.609], [6.286, 9.078, 17.158], [4.265, 5.01, 21.832], [8.459, 3.359, 19.042], [9.515, 5.016, 21.831], [3.011, 8.509, 23.417], [5.527, 10.248, 20.207], [10.407, 10.257, 20.046], [9.518, 8.508, 21.832], [3.22, 10.273, 15.34], [3.008, 1.508, 23.414], [6.786, 1.511, 22.028], [9.793, 6.338, 16.934], [0.425, 10.258, 22.312], [5.676, 6.76, 22.316], [4.07, 1.502, 19.6], [9.688, 8.422, 19.617], [9.512, 1.514, 21.829], [1.54, 5.01, 22.027], [9.551, 10.262, 23.78], [9.549, 3.262, 23.782], [10.525, 6.728, 20.272], [9.553, 6.76, 23.787], [2.866, 3.331, 20.006], [8.26, 0.988, 18.164], [3.731, 8.312, 19.662], [4.165, 5.007, 19.82], [6.79, 5.011, 22.026], [4.136, 9.87, 12.164], [5.973, 3.67, 17.11], [5.42, 6.219, 16.82], [4.261, 1.509, 21.832], [7.112, 6.759, 23.845], [4.302, 10.261, 23.789], [7.785, 8.7, 19.217], [1.668, 3.332, 18.465], [8.257, 1.51, 23.413], [0.457, 5.022, 18.159], [4.302, 6.757, 23.785], [8.261, 8.509, 23.416], [1.545, 8.509, 22.026], [3.008, 5.007, 23.416], [7.109, 3.262, 23.843], [6.792, 8.508, 22.028], [5.672, 3.261, 22.315], [7.111, 10.258, 23.842], [6.664, 10.364, 18.594], [8.664, 8.281, 13.083], [5.673, 10.259, 22.316], [8.382, 6.198, 18.694], [2.99, 10.267, 19.632], [0.422, 3.26, 22.312], [6.007, 9.179, 14.075], [8.259, 5.01, 23.415], [1.536, 1.509, 22.025], [7.828, 3.004, 17.089], [0.424, 6.761, 22.316], [0.273, 3.272, 20.182], [6.786, 7.254, 17.896], [4.267, 8.515, 21.834], [4.299, 3.259, 23.784], [2.925, 1.928, 17.833], [4.42, 1.741, 15.898], [1.733, 10.211, 17.359], [7.948, 9.465, 15.202], [0.334, 1.861, 18.037], [8.835, 4.487, 16.386], [7.519, 1.648, 15.478], [3.601, 7.252, 14.338], [3.531, 4.748, 17.826], [2.975, 3.557, 12.111], [4.824, 1.522, 11.585], [4.752, 5.144, 13.22], [8.111, 7.275, 16.221], [2.616, 6.636, 16.208], [3.189, 8.204, 17.787], [8.564, 5.778, 13.952], [6.369, 8.302, 11.862], [5.532, 1.888, 13.725], [4.02, 4.412, 15.4]]}, "notes_on_the_results": {"known_limit": "Where our DFT code holds a lanthanide's 4f shell in the core, it uses pslibrary's PAW files with an added f projector. That projector was set by agreement with VASP, so a repeat in VASP isn't wholly independent. "}, "run_times": ["melt and quench of 2 cells with the learned potential PET-MAD, 64 runs (163 atoms): 2,326 to 5,967 s each on 4 vCPUs (AMD EPYC, Intel Xeon).", "r²SCAN relaxation in our DFT code, 128 runs (163 atoms): 181 to 1,067 s each on 16 vCPUs (AMD EPYC, Intel Xeon).", "HSE06 single point in our DFT code, 4 runs (163 atoms): 485 to 1,467 s each on 16 vCPUs (AMD EPYC, Intel Xeon)."]}